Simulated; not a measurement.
{"formula": "CoSO4", "space_group": "Pmn2_1", "property": "electric field gradients and quadrupole couplings", "method": {"name": "r²SCAN+U (U = 2.3 eV on Co)", "program": "dft", "known_error": "In our tests on 74 crystals, none a known magnet or with a U, 83 quadrupole couplings lay typically 10% from the measured ones, but small ones can be far off, and in four salts with nearly degenerate d orbitals Fe's Mössbauer splittings were mostly 1.6 to 3 times too large."}, "notes": ["The gradients are for atoms at rest. Vzz is the tensor's principal value of largest size. A coupling is the size of eQVzz/h, for the isotope's tabulated quadrupole moment Q (Stone, IAEA, INDC(NDS)-0833, 2021). A site's number counts its element's sites in the structure's order.", "The gradients are those of the magnetic state, whose order, uneven filling of the orbitals or slight distortion can give a site a gradient or an asymmetry that the structure's symmetry forbids. Where it makes a site's atoms differ, the largest is given. An NQR line leaves out the hyperfine field of that order, which would split it.", "The remaining notes are on the crystal's structure and ground state.", "In our tests on oxides, the gap in r²SCAN with a U missed measured ones by 0.5 eV on average, and was about as often too wide as too narrow.", "r²SCAN+U can choose the wrong magnetic order, or give one to a crystal that really has none."], "caution": "The crystal's structure or ground state is in some doubt; see the notes after the results.", "structure": {"cell": {"a": 5.904, "b": 4.708, "c": 4.676}, "sites": [["Co", "2a", 0, 0.0868, 0], ["S", "2a", 0, 0.6694, 0.4293], ["O", "2a", 0, 0.3736, 0.3403], ["O", "2a", 0, 0.6983, 0.74], ["O", "4b", 0.1989, 0.8238, 0.2995]], "relaxed_in": "r²SCAN+U (U = 2.3 eV on Co)", "starting_structure": "a calculated one from the Open Quantum Materials Database"}, "values": {"sites": {"Co": {"Vzz_1e21_V_per_m2": 8.59, "asymmetry": 0.74, "Vzz_axis": "at 65° to its shortest bond (to O)", "isotope": "59Co", "quadrupole_coupling_size_MHz": 87.3, "highest_NQR_line_MHz": 17.6}, "S": {"Vzz_1e21_V_per_m2": -2.68, "asymmetry": 0.04, "isotope": "33S", "quadrupole_coupling_size_MHz": 4.5, "highest_NQR_line_MHz": 2.25}, "O1": {"Vzz_1e21_V_per_m2": 14.3, "asymmetry": 0.12, "isotope": "17O", "quadrupole_coupling_size_MHz": 8.83, "highest_NQR_line_MHz": 2.64}, "O2": {"Vzz_1e21_V_per_m2": 13.6, "asymmetry": 0.17, "isotope": "17O", "quadrupole_coupling_size_MHz": 8.4, "highest_NQR_line_MHz": 2.5}, "O3": {"Vzz_1e21_V_per_m2": 13.7, "asymmetry": 0.54, "isotope": "17O", "quadrupole_coupling_size_MHz": 8.47, "highest_NQR_line_MHz": 2.42}}}, "ground_state": {"method": "r²SCAN+U", "program": "dft", "energy_above_hull_meV_per_atom": 38, "magnetic_order": "antiferromagnetic"}, "notes_on_the_results": {"notes": ["By Löwdin's projections, Co's d orbitals hold 7.19 electrons, and dxy + dx²−y² − (dxz + dyz)/2 − dz² is +0.22, with z along the axis of Vzz. These counts move charge from anions to cations, so they compare only between sites with like neighbours, and to about 0.03 electron. A positive imbalance makes Vzz more positive, but uneven p orbitals, which aren't counted, often outweigh it.", "The remaining notes are on the crystal's structure and ground state.", "The crystal lies 38 meV per atom above another structure of this formula, one from the Materials Project in space group Cmcm.", "The electrons with a U may settle in several states, and this is the lowest that a search found in this cell."]}, "run_times": {"this_property": ["r²SCAN+U single point with electric field gradients (24 atoms, 144 k-points, spin-polarised): 53 s on 16 vCPUs (AMD EPYC).", "r²SCAN+U single point (24 atoms, 144 k-points, spin-polarised): 57 s on 16 vCPUs (AMD EPYC).", "Together these used 29 vCPU-minutes."]}}